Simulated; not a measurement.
{"material": "amorphous SiO₂/largely crystalline HfO₂ with an oxide layer of 75% Na and 25% Tb", "family": "dipole layers between amorphous silica and largely crystalline hafnia", "design": {"dopant": "Na", "codopant": "Tb", "share": 25}, "added_cations_1e14_per_cm2": {"Na": 5.44, "Tb": 1.81}, "method": "Learned potentials made this structure. NEP89 quenched the two films, and PET-MAD relaxed them, and then, with every mass set to 25 u, melted the middle of the stack at 5000 K, held it at 3200 K for 4.5 ps, cooled it to 1400 K in 9 ps and then to 100 K, and relaxed it. r²SCAN in our DFT code at 500 eV (PAW, Γ point, dipole correction) then relaxed it for up to 12 steps, towards 0.12 eV/Å. Atoms tagged 0 stayed where the potentials put them, and those tagged 2 moved as one body. The undoped stacks' and crystalline oxides' values were calculated beforehand in our DFT code, with the same PAW files. A threshold shift is the vacuum step of a blank, which is the same stack with a layer of HfO₂, less this stack's. The learned potential is poor for open 4f shells, so it melted Y in place of Tb, and only the DFT relaxation tells the two apart. There Tb is trivalent, with its 4f electrons held in the core, so their levels are left out of the gap.", "check_against_measurements": "This method missed its check: for six elements, differences between mean shifts were 0.32 V off, where 0.25 was allowed and predicting no change gives 0.44. That supports a large change's direction, and not its size. The other quantities are unchecked. No measured shift was compared for Na. No measured shift was compared for Tb.", "limits": "There is no silicon channel, gate metal or fixed charge, and the layer was put at the interface by hand. The potentials have no explicit long-range electrostatics. PET-MAD's energies favour large dipoles more than r²SCAN's do, so it probably exaggerates differences between layers. The slab's free faces can set its gap. The melt's height is fixed by an assumed volume for each oxide, which the added thickness mostly repeats.", "note": "This is one small glass. Its step scatters from glass to glass by 0.6 to 1.2 V, depending on the layer, so only the mean of many is a prediction. A state's shares are as our DFT code divides it among the atoms, and another division would give other shares.", "caution": "Some of these results are doubtful; see the notes after them.", "zero_of_the_shifts": "The blank only adds HfO₂ to HfO₂, which should shift nothing, yet its vacuum step lies 0.26 ± 0.05 V from that of the stack with no layer, for an unknown cause. So the zero of these shifts is unsure by about that much, and those from the blank were mostly more negative than the measured ones.", "threshold_shift_of_all_cells_V": {"mean": -1.317, "standard_error": 0.083, "cells": 126, "mean_from_the_stack_with_no_layer": -1.059}, "r2SCAN": {"vacuum_step_hafnia_less_silica_eV": -0.219, "slab_gap_eV": 3.607, "highest_filled_state_shares": {"Si": 0.0, "O": 0.93, "Hf": 0.03, "Na": 0.03, "Tb": 0.0}, "lowest_empty_state_shares": {"Si": 0.27, "O": 0.64, "Hf": 0.01, "Na": 0.06, "Tb": 0.01}, "threshold_shift_V": -1.153, "largest_force_left_eV_per_angstrom": 0.091, "dopants": {"Na": {"effective_coordination_number": 3.89, "oxygen_bond_angstrom": 2.297, "share_of_its_oxygens_on_Si": 0.41, "share_of_its_oxygens_on_Hf": 0.73}, "Tb": {"effective_coordination_number": 5.13, "oxygen_bond_angstrom": 2.3, "share_of_its_oxygens_on_Si": 0.25, "share_of_its_oxygens_on_Hf": 0.75}}, "Si_O_Si_bridges": 44, "oxygens_on_one_Si": 8, "O_O_bonds": 0}, "structure_from_the_learned_potentials": {"cell_angstrom": [10.5, 10.5, 28.0], "elements": "Si Si Si O Si O Si O O O O Si Si Si Si O O Si O Si Si O O Si O Si O O Si O O Si O Si O Si Si O Si Si Si O O O O O O O O Si O O O O Si O O O O O O O O O O O O O O O O O O Hf Hf O O O O O O O O O Hf O O O O O O O O Hf O O O Hf O Hf O O Hf O Hf Hf Hf O O O Hf O O Hf Hf O O Hf O O Hf Hf O O O Hf Hf O O Hf Hf O Hf O O O O Hf Hf O O Hf O O Na Na Tb O Na O O Na Na Na O O O Tb", "tags": "10111100011101110101110110100110100001000111000001010100100100000101011121111211211122212221211122121122112222222211222211212111121121211212122111111111111111", "positions_angstrom": [[3.037, 7.219, 11.065], [4.583, 10.281, 6.011], [5.815, 6.202, 10.914], [0.513, 0.258, 11.28], [7.349, 0.168, 13.57], [8.433, 3.975, 9.952], [7.96, 3.932, 8.397], [3.571, 0.845, 5.253], [2.392, 4.998, 7.515], [1.981, 3.804, 12.973], [5.984, 6.961, 9.528], [8.766, 6.755, 11.915], [2.43, 1.911, 5.77], [2.532, 3.886, 14.53], [4.671, 3.23, 10.365], [2.708, 0.49, 9.61], [4.439, 0.126, 7.614], [2.01, 4.487, 11.52], [9.932, 1.533, 7.269], [9.619, 3.971, 11.074], [9.463, 0.923, 11.23], [4.566, 6.968, 11.7], [4.771, 2.489, 8.792], [1.613, 9.956, 10.292], [5.626, 4.614, 10.641], [3.667, 1.329, 8.415], [3.188, 6.699, 9.542], [2.744, 3.464, 5.342], [8.448, 7.494, 6.568], [9.314, 7.663, 13.079], [1.422, 3.153, 15.48], [3.612, 7.319, 6.298], [2.101, 6.112, 11.788], [7.721, 10.218, 5.829], [0.664, 5.128, 5.649], [2.115, 6.365, 8.346], [6.062, 6.389, 8.036], [9.498, 2.49, 11.741], [2.249, 4.91, 5.89], [8.604, 1.15, 8.123], [9.87, 1.815, 5.665], [3.171, 3.875, 10.567], [0.626, 9.049, 9.366], [9.227, 7.37, 10.469], [9.361, 3.34, 5.328], [0.924, 1.578, 5.201], [7.606, 2.42, 7.938], [9.434, 7.773, 7.846], [8.337, 8.736, 5.527], [10.212, 7.696, 9.223], [4.711, 6.505, 7.176], [5.107, 2.186, 11.438], [7.852, 10.403, 7.442], [8.275, 0.324, 12.152], [9.651, 4.77, 6.072], [9.295, 4.494, 7.644], [0.688, 6.414, 9.067], [6.132, 10.405, 5.484], [3.072, 6.178, 5.242], [9.186, 5.169, 12.076], [4.128, 8.732, 5.712], [7.008, 7.414, 7.262], [8.808, 6.131, 5.737], [6.715, 4.896, 8.026], [2.352, 7.602, 7.308], [8.462, 10.162, 14.626], [8.712, 0.802, 5.086], [2.467, 8.778, 11.186], [2.51, 1.845, 7.397], [9.0, 0.877, 9.67], [7.066, 6.62, 11.901], [0.657, 4.162, 10.675], [8.715, 1.596, 22.841], [3.502, 10.344, 18.541], [5.549, 6.923, 18.465], [1.346, 6.718, 17.384], [4.66, 8.642, 19.301], [8.685, 3.347, 20.886], [2.434, 0.664, 14.897], [4.897, 1.404, 19.345], [1.03, 8.582, 22.914], [7.191, 8.34, 18.841], [4.841, 5.176, 19.254], [9.746, 5.42, 15.8], [4.839, 5.084, 21.37], [8.718, 8.588, 22.85], [8.682, 10.335, 20.894], [2.388, 5.342, 15.236], [5.959, 3.338, 21.074], [3.469, 1.589, 22.852], [8.688, 6.846, 20.885], [10.498, 10.332, 16.294], [0.715, 6.841, 21.085], [5.91, 3.212, 15.272], [10.334, 2.903, 17.455], [2.331, 4.224, 18.142], [3.47, 8.579, 22.841], [7.429, 6.837, 22.467], [7.833, 1.284, 18.436], [10.095, 5.092, 21.372], [6.374, 4.984, 14.482], [3.749, 8.041, 14.341], [7.423, 3.342, 22.467], [3.436, 6.818, 20.893], [8.864, 7.1, 18.733], [6.59, 10.375, 18.875], [10.095, 8.587, 21.383], [3.429, 10.341, 20.896], [3.43, 3.329, 20.887], [3.468, 5.075, 22.847], [10.096, 1.59, 21.379], [1.028, 1.59, 22.909], [1.026, 5.09, 22.905], [7.426, 10.339, 22.475], [2.795, 7.252, 15.907], [4.674, 6.882, 16.754], [0.707, 3.34, 21.088], [2.18, 10.336, 22.484], [6.28, 8.585, 22.898], [0.708, 10.337, 21.101], [0.793, 4.658, 16.906], [3.979, 3.27, 18.532], [6.274, 5.088, 22.896], [4.012, 3.264, 14.469], [8.716, 5.096, 22.837], [7.834, 5.548, 15.874], [1.458, 1.282, 16.436], [1.48, 0.045, 18.41], [2.833, 8.942, 17.12], [2.178, 6.832, 22.477], [9.413, 8.43, 15.01], [7.342, 5.869, 17.837], [4.838, 1.589, 21.376], [5.181, 3.503, 17.04], [6.276, 1.595, 22.9], [5.365, 10.299, 17.396], [7.701, 3.502, 16.267], [4.846, 8.583, 21.374], [0.732, 8.861, 17.485], [5.954, 10.339, 21.09], [9.321, 7.951, 16.969], [2.179, 3.336, 22.475], [5.961, 6.834, 21.076], [9.818, 5.26, 19.061], [3.806, 1.466, 13.084], [1.902, 9.376, 13.647], [8.469, 3.391, 18.413], [6.729, 1.624, 14.096], [8.686, 1.227, 16.264], [0.924, 8.146, 15.231], [6.151, 9.6, 13.429], [7.02, 3.024, 12.213], [2.104, 6.125, 19.32], [4.379, 10.075, 15.438], [7.558, 7.395, 15.083], [10.259, 8.457, 19.284], [3.159, 1.642, 17.517], [5.75, 7.494, 13.88]]}, "structure_after_r2SCAN": {"cell_angstrom": [10.5, 10.5, 28.0], "elements": "Si Si Si O Si O Si O O O O Si Si Si Si O O Si O Si Si O O Si O Si O O Si O O Si O Si O Si Si O Si Si Si O O O O O O O O Si O O O O Si O O O O O O O O O O O O O O O O O O Hf Hf O O O O O O O O O Hf O O O O O O O O Hf O O O Hf O Hf O O Hf O Hf Hf Hf O O O Hf O O Hf Hf O O Hf O O Hf Hf O O O Hf Hf O O Hf Hf O Hf O O O O Hf Hf O O Hf O O Na Na Tb O Na O O Na Na Na O O O Tb", "tags": "10111100011101110101110110100110100001000111000001010100100100000101011121111211211122212221211122121122112222222211222211212111121121211212122111111111111111", "positions_angstrom": [[3.062, 7.133, 11.088], [4.583, 10.281, 6.011], [5.85, 6.138, 10.916], [0.55, 0.209, 11.254], [7.4, -0.13, 13.464], [8.447, 3.93, 9.947], [7.96, 3.932, 8.397], [3.571, 0.845, 5.253], [2.392, 4.998, 7.515], [2.043, 3.612, 12.885], [5.989, 6.927, 9.537], [8.802, 6.676, 11.873], [2.43, 1.911, 5.77], [2.663, 3.591, 14.418], [4.675, 3.213, 10.352], [2.72, 0.447, 9.593], [4.439, 0.126, 7.614], [2.018, 4.395, 11.487], [9.932, 1.533, 7.269], [9.628, 3.889, 11.078], [9.496, 0.835, 11.204], [4.582, 6.834, 11.701], [4.771, 2.489, 8.792], [1.648, 9.892, 10.286], [5.673, 4.552, 10.621], [3.667, 1.329, 8.415], [3.183, 6.68, 9.538], [2.744, 3.464, 5.342], [8.448, 7.494, 6.568], [9.488, 7.623, 12.926], [1.593, 2.876, 15.41], [3.612, 7.319, 6.298], [2.094, 6.021, 11.772], [7.721, 10.218, 5.829], [0.664, 5.128, 5.649], [2.115, 6.365, 8.346], [6.062, 6.389, 8.036], [9.472, 2.401, 11.735], [2.249, 4.91, 5.89], [8.604, 1.15, 8.123], [9.87, 1.815, 5.665], [3.189, 3.882, 10.491], [0.644, 8.979, 9.381], [9.178, 7.255, 10.391], [9.361, 3.34, 5.328], [0.924, 1.578, 5.201], [7.606, 2.42, 7.938], [9.434, 7.773, 7.846], [8.337, 8.736, 5.527], [10.21, 7.645, 9.218], [4.711, 6.505, 7.176], [5.07, 2.118, 11.384], [7.852, 10.403, 7.442], [8.32, 0.142, 12.062], [9.651, 4.77, 6.072], [9.295, 4.494, 7.644], [0.679, 6.366, 9.038], [6.132, 10.405, 5.484], [3.072, 6.178, 5.242], [9.234, 5.098, 12.077], [4.128, 8.732, 5.712], [7.008, 7.414, 7.262], [8.808, 6.131, 5.737], [6.715, 4.896, 8.026], [2.352, 7.602, 7.308], [8.525, 9.924, 14.526], [8.712, 0.802, 5.086], [2.504, 8.712, 11.18], [2.51, 1.845, 7.397], [9.032, 0.849, 9.643], [7.112, 6.53, 11.892], [0.661, 4.057, 10.651], [9.005, 1.182, 22.606], [3.705, 9.962, 18.346], [5.786, 6.556, 18.144], [1.515, 6.371, 17.216], [4.912, 8.231, 19.056], [8.975, 2.933, 20.652], [2.5, 0.391, 14.791], [5.161, 0.994, 19.114], [1.32, 8.168, 22.68], [7.407, 7.93, 18.592], [5.082, 4.829, 18.993], [9.986, 4.984, 15.584], [5.129, 4.671, 21.136], [9.008, 8.175, 22.616], [8.972, 9.922, 20.66], [2.654, 5.056, 15.076], [6.249, 2.924, 20.84], [3.759, 1.175, 22.618], [8.978, 6.433, 20.65], [10.609, 9.976, 16.122], [1.005, 6.427, 20.85], [6.034, 2.912, 15.08], [10.488, 2.455, 17.31], [2.532, 3.864, 17.998], [3.76, 8.166, 22.606], [7.719, 6.424, 22.232], [8.02, 0.876, 18.186], [10.385, 4.679, 21.137], [6.536, 4.68, 14.288], [3.774, 7.854, 14.159], [7.713, 2.928, 22.232], [3.726, 6.404, 20.658], [9.081, 6.704, 18.517], [6.777, 9.973, 18.61], [10.385, 8.174, 21.149], [3.719, 9.928, 20.661], [3.72, 2.915, 20.652], [3.758, 4.662, 22.612], [10.386, 1.176, 21.144], [1.318, 1.177, 22.674], [1.316, 4.676, 22.67], [7.716, 9.926, 22.24], [2.911, 6.956, 15.679], [5.007, 6.617, 16.349], [0.997, 2.926, 20.854], [2.47, 9.922, 22.249], [6.57, 8.172, 22.664], [0.998, 9.924, 20.866], [0.915, 4.337, 16.888], [4.17, 2.889, 18.361], [6.564, 4.675, 22.661], [4.127, 2.938, 14.308], [9.006, 4.683, 22.603], [8.088, 5.162, 15.627], [1.557, 0.986, 16.36], [1.664, -0.301, 18.211], [3.024, 8.526, 17.017], [2.468, 6.418, 22.243], [9.565, 8.238, 14.901], [7.581, 5.474, 17.595], [5.128, 1.176, 21.142], [5.386, 3.121, 16.88], [6.566, 1.181, 22.665], [5.536, 9.899, 17.147], [7.875, 3.135, 16.019], [5.136, 8.17, 21.139], [0.913, 8.513, 17.314], [6.244, 9.925, 20.855], [9.528, 7.585, 16.797], [2.469, 2.922, 22.241], [6.251, 6.42, 20.841], [10.092, 4.838, 18.724], [3.882, 1.153, 12.945], [1.955, 9.159, 13.545], [8.594, 2.992, 18.214], [6.735, 1.311, 13.937], [8.876, 0.988, 16.029], [1.077, 7.824, 15.086], [6.254, 9.257, 13.343], [7.046, 2.745, 12.09], [2.433, 5.833, 19.08], [4.471, 9.862, 15.227], [7.833, 7.05, 14.912], [10.49, 8.042, 19.083], [3.328, 1.282, 17.381], [5.827, 7.162, 13.998]]}, "notes_on_the_results": {"known_limit": "Where our DFT code holds a lanthanide's 4f shell in the core, it uses pslibrary's PAW files with an added f projector. That projector was set by agreement with VASP, so a repeat in VASP isn't wholly independent. "}, "run_times": ["melt and quench of 2 cells with the learned potential PET-MAD, 64 runs (158 atoms): 2,491 to 6,196 s each on 4 vCPUs (AMD EPYC, Intel Xeon).", "r²SCAN relaxation in our DFT code, 127 runs (158 atoms): 100 to 1,220 s each on 16 vCPUs (AMD EPYC, Intel Xeon).", "HSE06 single point in our DFT code, 4 runs (158 atoms): 748 to 918 s each on 16 vCPUs (Intel Xeon)."]}